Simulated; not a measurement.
{"material": "amorphous SiO₂/largely crystalline HfO₂ with an oxide layer of 75% Li and 25% Sc", "family": "dipole layers between amorphous silica and largely crystalline hafnia", "design": {"dopant": "Li", "codopant": "Sc", "share": 25}, "added_cations_1e14_per_cm2": {"Li": 5.44, "Sc": 1.81}, "method": "Learned potentials made this structure. NEP89 quenched the two films, and PET-MAD relaxed them, and then, with every mass set to 25 u, melted the middle of the stack at 5000 K, held it at 3200 K for 4.5 ps, cooled it to 1400 K in 9 ps and then to 100 K, and relaxed it. r²SCAN at 500 eV (PAW, Γ point, dipole correction) then relaxed it for up to 12 steps, towards 0.12 eV/Å. Atoms tagged 0 stayed where the potentials put them, and those tagged 2 moved as one body. The undoped stacks' and crystalline oxides' values were calculated beforehand in the DFT code, with the same PAW files. A threshold shift is the vacuum step of a blank, which is the same stack with a layer of HfO₂, less this stack's.", "check_against_measurements": "This method missed its check: for six elements, differences between mean shifts were 0.32 V off, where 0.25 was allowed and predicting no change gives 0.44. That supports a large change's direction, and not its size. The other quantities are unchecked. No measured shift was compared for Li. Measured with Sc alone, in other stacks: −0.05 V for a whole film of its oxide, with fixed charge taken out (Adachi et al., ECS Transactions 11(4), 157, 2007).", "limits": "There is no silicon channel, gate metal or fixed charge, and the layer was put at the interface by hand. The potentials have no explicit long-range electrostatics. PET-MAD's energies favour large dipoles more than r²SCAN's do, so it probably exaggerates differences between layers. The slab's free faces can set its gap. The melt's height is fixed by an assumed volume for each oxide, which the added thickness mostly repeats.", "note": "This is one small glass. Its step scatters from glass to glass by 0.6 to 1.2 V, depending on the layer, so only the mean of many is a prediction. A state's shares are as the DFT code divides it among the atoms, and another division would give other shares.", "zero_of_the_shifts": "The blank only adds HfO₂ to HfO₂, which should shift nothing, yet its vacuum step lies 0.26 ± 0.05 V from that of the stack with no layer, for an unknown cause. So the zero of these shifts is unsure by about that much, and those from the blank were mostly more negative than the measured ones.", "threshold_shift_of_all_cells_V": {"mean": -0.676, "standard_error": 0.066, "cells": 127, "mean_from_the_stack_with_no_layer": -0.414}, "r2SCAN": {"vacuum_step_hafnia_less_silica_eV": -1.465, "slab_gap_eV": 4.13, "highest_filled_state_shares": {"O": 0.91, "Si": 0.05, "Hf": 0.0, "Sc": 0.0, "Li": 0.04}, "lowest_empty_state_shares": {"O": 0.39, "Si": 0.0, "Hf": 0.61, "Sc": 0.01, "Li": 0.0}, "threshold_shift_V": -0.431, "largest_force_left_eV_per_angstrom": 0.052, "dopants": {"Li": {"effective_coordination_number": 2.81, "oxygen_bond_angstrom": 1.922, "share_of_its_oxygens_on_Si": 0.87, "share_of_its_oxygens_on_Hf": 0.33}, "Sc": {"effective_coordination_number": 5.22, "oxygen_bond_angstrom": 2.08, "share_of_its_oxygens_on_Si": 0.64, "share_of_its_oxygens_on_Hf": 0.55}}, "Si_O_Si_bridges": 41, "oxygens_on_one_Si": 14, "O_O_bonds": 0}, "structure_from_the_learned_potentials": {"cell_angstrom": [10.5, 10.5, 27.0], "elements": "O O O O Si Si O Si Si Si Si O O Si O O O O Si O O O Si O O O Si Si O Si Si Si Si O O O O Si O O O Si O Si O O O O Si O O O O O O Si Si O Si O O O O O Si O O O O Si O O Hf O O O O O O O O O O O O O O Hf O Hf O Hf O O Hf O O O O O Hf Hf O Hf O O O O O Hf O Hf Hf Hf O Hf O Hf O Hf O O O O O O Hf Hf Hf O Hf O O O Hf Hf Hf O O O O Hf Hf O O Sc Li Li Li Sc O O O Li O O Li Li", "tags": "11100110101111110100100100100100010101110111101110000011010011101010010111211112112221122211221212112121222222211222121212121112221211212112111211111111111111", "positions_angstrom": [[1.42, 9.407, 11.711], [2.838, 7.567, 13.018], [3.504, 4.925, 12.594], [1.158, 9.436, 7.088], [10.282, 9.322, 7.894], [8.102, 8.42, 11.597], [0.237, 8.207, 13.753], [3.871, 9.848, 6.402], [3.921, 6.425, 12.362], [7.702, 5.45, 6.354], [3.703, 0.269, 9.282], [4.226, 6.859, 10.793], [6.561, 5.782, 10.632], [0.969, 3.784, 14.474], [4.84, 2.38, 13.855], [0.223, 3.395, 15.906], [6.388, 6.367, 6.154], [0.236, 1.291, 11.201], [8.786, 3.986, 8.747], [4.925, 8.612, 6.232], [10.279, 4.432, 9.034], [4.45, 1.598, 8.724], [5.206, 7.167, 6.915], [8.596, 9.648, 14.818], [5.641, 7.363, 8.48], [8.546, 9.056, 5.314], [5.566, 10.14, 11.816], [4.771, 2.083, 7.21], [7.656, 3.997, 5.619], [1.18, 4.858, 9.744], [1.164, 9.407, 5.476], [3.706, 4.853, 7.81], [9.131, 0.048, 5.717], [4.795, 4.924, 9.013], [3.899, 6.18, 6.875], [7.976, 3.577, 10.065], [9.299, 10.493, 7.347], [7.326, 4.465, 11.266], [6.413, 0.988, 12.15], [4.713, 9.878, 13.187], [9.624, 7.906, 7.433], [9.215, 8.783, 13.643], [4.567, 10.253, 10.535], [6.259, 2.325, 13.088], [2.572, 1.813, 12.274], [0.422, 7.996, 5.068], [2.195, 0.55, 9.765], [6.597, 8.958, 11.383], [5.336, 6.302, 9.728], [3.931, 3.467, 6.978], [6.352, 2.299, 7.078], [4.395, 0.877, 6.167], [0.125, 0.099, 5.01], [2.744, 9.601, 5.217], [8.536, 7.576, 16.438], [1.191, 2.503, 11.798], [9.46, 7.758, 5.798], [8.146, 7.644, 13.141], [7.792, 2.586, 6.424], [8.871, 6.288, 5.578], [6.18, 3.533, 11.985], [8.322, 5.003, 12.348], [8.828, 7.51, 10.564], [8.246, 1.367, 5.435], [1.675, 8.693, 13.138], [8.867, 2.793, 7.636], [0.923, 6.127, 10.642], [2.251, 5.004, 8.509], [7.91, 5.144, 7.959], [0.936, 10.46, 10.572], [3.472, 9.816, 7.99], [0.077, 9.533, 9.487], [1.966, 2.425, 16.801], [5.217, 6.797, 13.313], [1.531, 9.527, 21.987], [8.634, 1.083, 16.346], [2.24, 9.729, 14.299], [2.237, 2.747, 14.693], [3.211, 6.163, 18.274], [6.773, 6.029, 21.989], [3.182, 9.492, 18.316], [3.005, 4.288, 16.555], [1.845, 7.777, 20.17], [9.588, 9.532, 21.937], [9.585, 6.036, 21.944], [0.422, 5.779, 17.744], [0.491, 2.62, 18.257], [5.626, 0.779, 21.558], [4.376, 4.286, 19.977], [8.218, 6.032, 20.468], [7.378, 2.406, 14.256], [4.64, 7.876, 17.758], [4.375, 0.779, 19.972], [7.101, 4.281, 20.174], [7.136, 6.001, 16.701], [7.1, 0.78, 20.174], [8.333, 4.352, 16.335], [4.331, 6.039, 21.935], [8.458, 5.949, 18.364], [3.34, 7.42, 15.954], [5.629, 4.281, 21.561], [4.764, 0.622, 17.7], [7.099, 7.781, 20.176], [4.565, 4.289, 17.846], [1.848, 0.779, 20.17], [9.628, 0.781, 19.983], [9.587, 2.53, 21.938], [6.774, 9.531, 21.99], [1.846, 4.283, 20.164], [2.963, 9.528, 20.454], [4.332, 9.532, 21.927], [9.795, 0.975, 17.914], [2.315, 9.542, 16.402], [0.383, 0.779, 21.565], [9.627, 4.283, 19.985], [5.625, 7.78, 21.562], [0.934, 0.481, 16.859], [0.384, 4.28, 21.565], [5.738, 6.113, 18.098], [0.381, 7.778, 21.568], [0.969, 8.075, 16.847], [1.53, 6.026, 21.988], [8.857, 9.538, 18.155], [1.53, 2.533, 21.981], [6.133, 7.741, 15.985], [3.258, 2.507, 18.365], [7.118, 2.598, 16.348], [2.966, 6.03, 20.456], [8.216, 9.531, 20.466], [4.333, 2.531, 21.926], [9.705, 4.162, 17.806], [6.774, 2.53, 21.985], [6.017, 9.416, 18.157], [6.239, 0.667, 16.244], [8.218, 2.53, 20.464], [9.836, 7.563, 17.894], [2.965, 2.532, 20.452], [5.835, 4.429, 16.164], [8.386, 2.576, 18.315], [9.628, 7.778, 19.984], [1.326, 5.345, 14.694], [1.991, 6.07, 16.49], [7.452, 9.534, 16.558], [4.375, 7.779, 19.974], [5.685, 2.517, 17.833], [4.64, 8.27, 14.525], [8.696, 1.036, 14.382], [3.71, 3.466, 11.511], [0.051, 7.604, 10.087], [3.368, 1.11, 13.95], [0.392, 3.291, 13.02], [1.658, 3.546, 10.638], [3.325, 1.036, 16.201], [3.897, 4.042, 14.249], [9.072, 9.637, 12.233], [4.377, 9.463, 16.245], [9.722, 6.001, 11.669], [7.031, 6.19, 13.106]]}, "structure_after_r2SCAN": {"cell_angstrom": [10.5, 10.5, 27.0], "elements": "O O O O Si Si O Si Si Si Si O O Si O O O O Si O O O Si O O O Si Si O Si Si Si Si O O O O Si O O O Si O Si O O O O Si O O O O O O Si Si O Si O O O O O Si O O O O Si O O Hf O O O O O O O O O O O O O O Hf O Hf O Hf O O Hf O O O O O Hf Hf O Hf O O O O O Hf O Hf Hf Hf O Hf O Hf O Hf O O O O O O Hf Hf Hf O Hf O O O Hf Hf Hf O O O O Hf Hf O O Sc Li Li Li Sc O O O Li O O Li Li", "tags": "11100110101111110100100100100100010101110111101110000011010011101010010111211112112221122211221212112121222222211222121212121112221211212112111211111111111111", "positions_angstrom": [[1.518, 9.379, 11.616], [2.886, 7.532, 12.955], [3.526, 4.877, 12.537], [1.158, 9.436, 7.088], [10.282, 9.322, 7.894], [8.146, 8.394, 11.428], [0.284, 8.187, 13.614], [3.871, 9.848, 6.402], [3.944, 6.377, 12.308], [7.702, 5.45, 6.354], [3.686, 0.278, 9.261], [4.232, 6.835, 10.751], [6.588, 5.786, 10.606], [1.056, 3.798, 14.359], [4.931, 2.334, 13.785], [0.325, 3.407, 15.793], [6.388, 6.367, 6.154], [0.25, 1.256, 11.202], [8.786, 3.986, 8.747], [4.925, 8.612, 6.232], [10.276, 4.443, 9.03], [4.45, 1.598, 8.724], [5.206, 7.167, 6.915], [8.667, 9.676, 14.624], [5.641, 7.363, 8.48], [8.546, 9.056, 5.314], [5.623, 10.136, 11.702], [4.771, 2.083, 7.21], [7.656, 3.997, 5.619], [1.184, 4.842, 9.734], [1.164, 9.407, 5.476], [3.706, 4.853, 7.81], [9.131, 0.048, 5.717], [4.813, 4.912, 8.995], [3.899, 6.18, 6.875], [7.987, 3.557, 10.057], [9.299, 10.493, 7.347], [7.347, 4.468, 11.238], [6.46, 0.995, 11.994], [4.82, 9.867, 13.096], [9.624, 7.906, 7.433], [9.272, 8.779, 13.467], [4.545, 10.226, 10.496], [6.324, 2.302, 12.975], [2.628, 1.794, 12.18], [0.422, 7.996, 5.068], [2.173, 0.575, 9.707], [6.648, 8.968, 11.228], [5.355, 6.29, 9.705], [3.931, 3.467, 6.978], [6.352, 2.299, 7.078], [4.395, 0.877, 6.167], [0.125, 0.099, 5.01], [2.744, 9.601, 5.217], [8.68, 7.571, 16.24], [1.232, 2.472, 11.733], [9.46, 7.758, 5.798], [8.18, 7.656, 12.988], [7.792, 2.586, 6.424], [8.871, 6.288, 5.578], [6.185, 3.544, 11.928], [8.348, 4.995, 12.323], [8.843, 7.446, 10.418], [8.246, 1.367, 5.435], [1.738, 8.666, 13.04], [8.867, 2.793, 7.636], [0.946, 6.102, 10.652], [2.251, 5.004, 8.509], [7.91, 5.144, 7.959], [0.947, 10.443, 10.534], [3.472, 9.816, 7.99], [0.076, 9.51, 9.481], [2.085, 2.425, 16.663], [5.259, 6.738, 13.229], [1.68, 9.523, 21.81], [8.787, 1.101, 16.154], [2.3, 9.719, 14.176], [2.312, 2.744, 14.569], [3.35, 6.15, 18.11], [6.922, 6.025, 21.813], [3.321, 9.482, 18.154], [3.147, 4.293, 16.374], [1.994, 7.773, 19.993], [9.738, 9.528, 21.76], [9.734, 6.032, 21.768], [0.548, 5.779, 17.588], [0.618, 2.615, 18.109], [5.775, 0.775, 21.382], [4.525, 4.282, 19.8], [8.367, 6.028, 20.291], [7.486, 2.374, 14.094], [4.782, 7.869, 17.596], [4.524, 0.775, 19.795], [7.25, 4.277, 19.997], [7.269, 5.997, 16.52], [7.249, 0.776, 19.997], [8.456, 4.353, 16.161], [4.48, 6.035, 21.758], [8.585, 5.954, 18.181], [3.461, 7.434, 15.833], [5.778, 4.277, 21.385], [4.904, 0.619, 17.523], [7.248, 7.777, 20.0], [4.704, 4.292, 17.664], [1.998, 0.775, 19.993], [9.777, 0.776, 19.807], [9.736, 2.526, 21.762], [6.923, 9.527, 21.813], [1.995, 4.279, 19.987], [3.112, 9.524, 20.277], [4.481, 9.528, 21.75], [9.921, 0.975, 17.734], [2.437, 9.536, 16.27], [0.532, 0.775, 21.388], [9.776, 4.279, 19.808], [5.774, 7.776, 21.386], [1.067, 0.476, 16.719], [0.533, 4.276, 21.389], [5.881, 6.108, 17.926], [0.53, 7.774, 21.391], [1.092, 8.073, 16.693], [1.679, 6.021, 21.811], [8.98, 9.537, 17.974], [1.679, 2.528, 21.804], [6.258, 7.746, 15.831], [3.398, 2.519, 18.192], [7.253, 2.597, 16.18], [3.115, 6.026, 20.28], [8.365, 9.527, 20.289], [4.482, 2.527, 21.749], [9.833, 4.16, 17.632], [6.923, 2.526, 21.809], [6.15, 9.411, 17.989], [6.38, 0.66, 16.091], [8.367, 2.526, 20.288], [9.955, 7.559, 17.712], [3.114, 2.528, 20.275], [5.955, 4.432, 15.986], [8.513, 2.575, 18.138], [9.777, 7.773, 19.807], [1.397, 5.36, 14.58], [2.115, 6.072, 16.35], [7.573, 9.524, 16.388], [4.524, 7.775, 19.797], [5.817, 2.518, 17.65], [4.754, 8.265, 14.402], [8.826, 1.058, 14.219], [3.751, 3.437, 11.437], [0.076, 7.529, 9.951], [3.441, 1.088, 13.845], [0.44, 3.28, 12.936], [1.674, 3.506, 10.567], [3.435, 1.028, 16.05], [4.01, 4.011, 14.183], [9.153, 9.596, 12.034], [4.51, 9.475, 16.08], [9.741, 6.003, 11.629], [7.061, 6.212, 13.007]]}, "run_times": ["melt and quench of 2 cells with the learned potential PET-MAD, 64 runs (158 atoms): 2,094 to 6,253 s each on 4 vCPUs (AMD EPYC, Intel Xeon).", "r²SCAN relaxation, 127 runs (158 atoms): 86 to 1,004 s each on 16 vCPUs (AMD EPYC, Intel Xeon).", "HSE06 single point, 4 runs (158 atoms): 359 to 595 s each on 16 vCPUs (AMD EPYC, Intel Xeon)."]}